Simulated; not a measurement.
{"formula": "NbWMo6", "space_group": "P4/mmm", "property": "Bader charges", "method": {"name": "r²SCAN, with Bader's analysis of the density", "program": "our DFT code", "known_error": "In our tests on over 100 crystals, our DFT code's and VASP's mean charges of an element differed by 0.01 e in the median, and by about 0.3 e at most, in perchlorates, where our DFT code's match a calculation with all the electrons."}, "notes": ["Sites are numbered by element in the order of the structure's list, and are given only where an element's atoms differ by 0.05 e or more.", "A Bader charge is not an oxidation state: in a salt it's usually smaller, and in an alloy it also counts how the atoms share the space.", "Our own script averages the atoms' charges, and gives any maximum of the density on a bond between two like atoms of a non-metal or metalloid to those atoms.", "Electrons between the atoms, as in an electride, count as an atom's unless the density has a maximum there.", "The values leave out spin–orbit coupling."], "values": {"mean_charges_e": {"Nb": 0.68, "W": -0.19, "Mo": -0.08}, "charges_of_unlike_sites_e": {"Mo1": 0.07, "Mo2": -0.06, "Mo3": -0.12}, "mean_basin_volumes_Å3": {"Nb": 14.2, "W": 17.1, "Mo": 16.0}}, "structure": {"cell": {"a": 4.482, "c": 6.341}, "sites": [["Nb", "1a", 0, 0, 0], ["W", "1d", 0.5, 0.5, 0.5], ["Mo", "1b", 0, 0, 0.5], ["Mo", "1c", 0.5, 0.5, 0], ["Mo", "4i", 0, 0.5, 0.2522]], "relaxed_in": "r²SCAN", "starting_structure": "a calculated one from the Open Quantum Materials Database"}, "ground_state": {"method": "r²SCAN", "program": "our DFT code", "energy_above_hull_meV_per_atom": 5, "magnetic_order": "none"}, "run_times": {"this_property": ["Our DFT code, r²SCAN single point with Bader charges (8 atoms, 720 k-points): 34 s on 4 vCPUs (AMD EPYC)."]}}